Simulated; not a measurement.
{"formula": "HfAg", "space_group": "P4/nmm", "property": "Bader charges", "method": {"name": "r²SCAN, with Bader's analysis of the density", "program": "our DFT code", "known_error": "In our tests on over 100 crystals, our DFT code's and VASP's mean charges of an element differed by 0.01 e in the median, and by about 0.3 e at most, in perchlorates, where our DFT code's match a calculation with all the electrons."}, "notes": ["A Bader charge is not an oxidation state: in a salt it's usually smaller, and in an alloy it also counts how the atoms share the space.", "Our own script averages the atoms' charges, and gives any maximum of the density on a bond between two like atoms of a non-metal or metalloid to those atoms.", "Electrons between the atoms, as in an electride, count as an atom's unless the density has a maximum there.", "The values leave out spin–orbit coupling."], "values": {"mean_charges_e": {"Hf": 0.85, "Ag": -0.76}, "mean_basin_volumes_Å3": {"Hf": 17.9, "Ag": 20.3}, "electrons_outside_the_atoms_per_formula_unit": 0.08}, "structure": {"origin_choice": 2, "cell": {"a": 3.423, "c": 6.592}, "sites": [["Hf", "2c", 0.25, 0.25, 0.1415], ["Ag", "2c", 0.25, 0.25, 0.6145]], "relaxed_in": "r²SCAN", "starting_structure": "a calculated one from the Materials Project"}, "ground_state": {"method": "r²SCAN", "program": "our DFT code", "energy_above_hull_meV_per_atom": 0, "magnetic_order": "none"}, "notes_on_the_results": {"notes": ["The density has maxima away from the nuclei, whose 0.08 electrons per formula unit belong to no atom."]}, "run_times": {"this_property": ["Our DFT code, r²SCAN single point with Bader charges (4 atoms, 2,700 k-points): 16 s on 4 vCPUs (AMD EPYC)."]}}